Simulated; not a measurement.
{"formula": "Ti3GaN", "space_group": "Cmcm", "property": "phonon-limited electrical resistivity", "method": {"name": "Harmonic phonons and their coupling to the electrons by linear response in r²SCAN, without spin–orbit coupling, and then the Boltzmann equation, whose result our own script scales to the converged plasma energy", "program": "dft", "known_error": "In our tests it gave 0.35 to 1.6 times the measured resistivities of 37 compounds, and typically 0.85 times."}, "notes": ["The mesh of phonons stands for a supercell 12 Å wide. The electrons' smearing of 0.4 eV, with which the phonons were calculated, can hide a weak charge-density wave. For the sums over the Fermi surface, the phonons and their coupling were interpolated onto a much denser mesh.", "The resistivity that is given without an axis is the inverse of the conductivity's mean over directions, the mean free path is a mean too, and the plasma energy a root mean square.", "In our tests on 20 superconductors, λ in r²SCAN was typically 1.5 times the value inferred from experiment."], "caution": "Some of these results are doubtful; see the notes after them.", "structure": {"cell": {"a": 3.091, "b": 10.601, "c": 8.263}, "sites": [["Ti", "4c", 0, 0.0416, 0.25], ["Ti", "8f", 0, 0.3745, 0.0415], ["Ga", "4c", 0, 0.7472, 0.25], ["N", "4a", 0, 0, 0]], "relaxed_in": "r²SCAN", "starting_structure": "a calculated one, made by putting other elements into a structure from the Materials Project or the Crystallography Open Database and relaxing it with the learned potential PET-OMat"}, "values": {"resistivity_300K_microohm_cm": 30, "resistivity_by_axis_300K_microohm_cm": {"a": 16, "b": 100, "c": 38}, "resistivity_rise_300K_percent_per_K": 0.41, "resistivity_77K_microohm_cm": 2.7, "resistivity_of_8nm_wire_along_best_of_three_axes_300K_microohm_cm": 21, "current_weighted_mean_free_path_300K_nm": 4.6, "drude_lifetime_300K_fs": 12, "electronic_thermal_conductivity_by_wiedemann_franz_300K_W_per_m_K": 24, "plasma_energy_eV": 3.7, "plasma_energy_by_axis_eV": {"a": 5.2, "b": 1.9, "c": 3.3}, "root_mean_square_fermi_speed_1e6_m_per_s": 0.36, "states_of_both_spins_at_fermi_level_per_eV_per_atom": 0.56, "electron_phonon_coupling_lambda": 0.37, "transport_electron_phonon_coupling": 0.4, "phonon_energy_below_which_half_of_the_transport_coupling_lies_meV": 29, "phonon_energy_below_which_half_of_the_resistivity_at_77K_lies_meV": 21}, "ground_state": {"method": "r²SCAN", "program": "dft", "energy_above_hull_meV_per_atom": 0, "magnetic_order": "none"}, "notes_on_the_results": {"notes": ["In μΩ cm, the resistivity is 1207 times the transport coupling, λ_tr, over the square of the plasma energy in eV, times 0.88 for how fully 300 K excites the phonons, and times 0.98 for the rest: the current favours the states that scatter least, and the bands change within kT of the Fermi level. The rise with temperature and the value at 77 K are by Ziman's formula, which at 77 K lay 10 to 80% above the full Boltzmann equation in our tests.", "The wire is a square one along a, the best of three directions at right angles, whose walls scatter every electron diffusely. Wires in other directions may differ: in our two tests on cubic metals, they gave up to 7% more in NiAl, and about twice as much in ReO₃.", "The mean free path isn't scaled to the converged plasma energy, and its convergence with the mesh for the Fermi surface wasn't checked. With an eighth of the points on the mesh for the Fermi surface, the resistivity comes out within 1%, and the wire's differs by under 1%. The full mesh's density of states is within 3% of the converged one. The phonons' own mesh wasn't refined. At q = (0, 0, 0.5), q = (0, 1, 0.5) and q = (0.5, 0.5, 0) in the reciprocal axes of the cell that is given, where a distortion would double the primitive cell, the phonons are merely interpolated, so an instability there could be missed."]}, "run_times": {"this_property": ["r²SCAN single point, 2 runs (10 atoms): 8 s (80 k-points) and 16 s (648 k-points) on 4 vCPUs.", "r²SCAN relaxation (10 atoms, 288 k-points, 3 steps): 22 s on 4 vCPUs (Intel Xeon Platinum 8488C).", "r²SCAN DFPT electron–phonon coupling with its ground state, Boltzmann resistivity and Eliashberg equations (10 atoms, 324 k-points, 12-point q-mesh, 6,144-point fine k- and q-mesh): 6.0 h on 60 vCPUs (Intel Xeon).", "Together these used 357 vCPU-hours."]}}